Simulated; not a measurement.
{"formula": "Ac3Al5SnO14", "space_group": "P321", "property": "refractive index and optical absorption", "method": {"name": "r²SCAN by independent particles, moved to HSE06's gap, without excitons, local fields, phonons or spin–orbit coupling", "program": "dft", "known_error": "In our tests on 54 crystals with direct gaps over 1.2 eV, it missed the refractive index measured below the gap by 3% on average, while Abbe numbers were about a quarter too high, and absorption near the edge was often only half the measured."}, "notes": ["The remaining notes are on the crystal's structure and ground state.", "The gap in r²SCAN is typically 20 to 30% too narrow, by our tests."], "structure": {"cell": {"a": 8.341, "c": 5.1}, "sites": [["Al", "2d", "1/3", "2/3", 0.0263], ["Al", "3e", 0.2518, 0, 0], ["Ac", "3f", 0.5725, 0, 0.5], ["Sn", "1b", 0, 0, 0.5], ["O", "2d", "1/3", "2/3", 0.6861], ["O", "6g", 0.0995, 0.8717, 0.7421], ["O", "6g", 0.1577, 0.4606, 0.1665]], "relaxed_in": "r²SCAN", "starting_structure": "a guess, made by putting other elements into another crystal's structure, and relaxing or resizing it with learned potentials"}, "values": {"refractive_index_at_long_wavelengths": 1.79, "electronic_permittivity": 3.22, "refractive_index_at_589_nm": 1.81, "refractive_index_at_589_nm_by_polarisation": {"across c": 1.82, "along c": 1.81}, "birefringence_at_long_wavelengths": 0.012, "birefringence_at_589_nm": 0.014, "abbe_number": 56, "onset_of_direct_absorption_at_1_per_μm_eV": 5.81, "onset_above_band_gap_eV": 0.28, "onset_of_direct_absorption_at_10_per_μm_eV": 6.6, "direct_absorption_at_589_nm_per_μm": 0, "efficiency_of_an_ideal_solar_cell_0.5_μm_thick_by_direct_absorption_percent": 0.0}, "ground_state": {"method": "r²SCAN", "program": "dft", "energy_above_hull_meV_per_atom": 0, "magnetic_order": "none"}, "notes_on_the_results": {"notes": ["Every transition is moved up by 1.00 eV, which makes the least direct gap 5.61 eV, as in HSE06. The band gap in HSE06 is 5.54 eV, and without phonons nothing is absorbed between the two.", "The transition across r²SCAN's least direct gap, at Γ, is weak: its Kane energy 2|p|²/m is 0.24 eV, as a mean over polarisations (0.00 across c and 0.71 along c). The first transition at that point whose mean Kane energy is 1 eV or more lies 0.11 eV higher.", "Some polarisation reaches 1 per μm at 5.79 eV, and at 5.94 eV all of them do, a spread of 0.15 eV. By axis, it is first reached at 5.79 eV across c and 5.94 eV along c.", "Up to 13 eV, the mean ε₂, smoothed by 0.1 eV, has a peak of 4.8 at 10.1 eV.", "The onsets share the error of HSE06's gap. In our tests on crystals other than halides to which it gave 4 to 6 eV, HSE06 missed 14 measured band gaps by 0.4 eV on average, nearly always too narrow, and 28 edges of absorption by as much, either way."]}, "run_times": {"this_property": ["HSE06 single point with band energies (23 atoms, 36 k-points, bands at 3 k-points): 60 s on 32 vCPUs (Intel Xeon).", "r²SCAN single point with independent-particle optics, 2 runs (23 atoms, 72 k-points): 65 s (1 k-point for the optics, 79 empty bands) and 25 min (103 empty bands, k·p interpolation between the k-points) on 4 vCPUs (Intel Xeon).", "Together these used 2.3 vCPU-hours."]}}